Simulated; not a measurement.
{"formula": "Ca5Rh2", "space_group": "C2/c", "property": "electric field gradients and quadrupole couplings", "method": {"name": "r²SCAN", "program": "dft", "known_error": "In our tests on 74 crystals, 83 quadrupole couplings of various elements lay typically 10% from the measured ones, and within 25% four times in five, though small ones can be far off."}, "notes": ["The gradients are for atoms at rest. Vzz is the tensor's principal value of largest size. A coupling is the size of eQVzz/h, for the isotope's tabulated quadrupole moment Q (Stone, IAEA, INDC(NDS)-0833, 2021). A site's number counts its element's sites in the structure's order."], "caution": "Some of these results are doubtful; see the notes after them.", "values": {"sites": {"Ca1": {"Vzz_1e21_V_per_m2": -1.7, "asymmetry": 0.21, "Vzz_axis": "at 74° to its shortest bond (to Rh)", "isotope": "43Ca", "quadrupole_coupling_size_MHz": 1.68, "highest_NQR_line_MHz": 0.358}, "Ca2": {"Vzz_1e21_V_per_m2": -2.28, "asymmetry": 0.57, "Vzz_axis": "at 21° to its shortest bond (to Rh)", "isotope": "43Ca", "quadrupole_coupling_size_MHz": 2.25, "highest_NQR_line_MHz": 0.465}, "Ca3": {"Vzz_1e21_V_per_m2": 2.68, "asymmetry": 0.57, "Vzz_axis": "at 83° to its shortest bond (to Rh)", "isotope": "43Ca", "quadrupole_coupling_size_MHz": 2.65, "highest_NQR_line_MHz": 0.548}, "Rh": {"Vzz_1e21_V_per_m2": 2.5, "asymmetry": 0.33}}}, "structure": {"cell": {"a": 16.099, "b": 6.487, "c": 7.585, "beta": 97.4}, "sites": [["Ca", "4e", 0, 0.0732, 0.25], ["Ca", "8f", 0.0892, 0.3898, 0.9163], ["Ca", "8f", 0.216, 0.082, 0.3238], ["Rh", "8f", 0.1112, 0.2127, 0.5835]], "relaxed_in": "r²SCAN", "starting_structure": "a calculated one from the Alexandria database"}, "ground_state": {"method": "r²SCAN", "program": "dft", "energy_above_hull_meV_per_atom": 0, "magnetic_order": "none"}, "notes_on_the_results": {"notes": ["At Rh, a coarser mesh of k-points may change the gradient by up to a quarter, or by 0.04 × 10²¹ V/m² where it is small."]}, "run_times": {"this_property": ["r²SCAN single point with electric field gradients, 2 runs (14 atoms): 12 s (240 k-points) and 23 s (480 k-points) on 16 vCPUs (AMD EPYC)."]}}